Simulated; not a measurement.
{"series": "Exchange of X in Co(chd)X with NH3, in the gas", "what_changes": "the ligand X", "about": "These values are gathered from the members' own records, and the series may have further members that aren't given here. A pair of members is compared in the methods that have both. The methods disagree on it if two put it in opposite orders, each by more than any stated margin, and it's otherwise too close to tell if one is within that margin. Signs are counted likewise. A percentage is null where the mean size is within the margin. Agreement between methods doesn't show that they're right.", "quantities": [{"quantity": "the reaction's enthalpy at 298 K, in kJ/mol", "methods_and_checks": ["Single points, in Gaussian bases, on PBE0-D3(BJ) structures, with shared vibrational and spin–orbit terms. CCSD(T) is in a triple-zeta basis, with MP2's correction to quadruple zeta. A member may never have been made. The check that follows covers only the members that are marked as within it. On 30 measured exchange enthalpies (nearly all the mean, per ligand, of replacing all of a centre's halides, methyls or hydrides with HF or water), ωB97M-V is off by a mean of 5 kJ/mol (11%), and passes the marks that were set beforehand."], "members": [{"member": "CoCp(chd) (X = Cp)", "note": "ωB97M-V's reaction energy is 76 kJ/mol below CCSD(T)'s 250 (both electronic), so the main value is unsure. The methods disagree on the spin of Co(NH2)(chd): the broken-symmetry singlet (a mixture of spins, with ⟨S²⟩ = 0.41 in ωB97M-V) is lower in ωB97M(2). Every value is for the triplet. CCSD(T) is unsure for CoCp(chd), whose T1 diagnostic is 0.042. Its own record has more doubts.", "ωB97M-V": 166.7, "PBE0-D3(BJ)": 164.1, "r²SCAN-D4": 206.9, "ωB97M(2)": 367.4, "CCSD(T)": 242.4}, {"member": "Co(MeCp)(chd) (X = MeCp, methylcyclopentadienyl)", "note": "ωB97M-V's reaction energy is 78 kJ/mol below CCSD(T)'s 254 (both electronic), so the main value is unsure. The methods disagree on the spin of Co(NH2)(chd): the broken-symmetry singlet (a mixture of spins, with ⟨S²⟩ = 0.41 in ωB97M-V) is lower in ωB97M(2). Every value is for the triplet. CCSD(T) is unsure for Co(MeCp)(chd), whose T1 diagnostic is 0.041. Its own record has more doubts.", "ωB97M-V": 168.1, "PBE0-D3(BJ)": 164.7, "r²SCAN-D4": 208.5, "ωB97M(2)": 372.7, "CCSD(T)": 246.5}], "agreement": {"margin": 4.0, "all methods": {"on_each_member's_sign": {"agree": 2, "disagree": 0}, "on_each_pair's_order": {"agree": 0, "disagree": 0, "too_close_to_tell": 1}}, "PBE0-D3(BJ) against ωB97M-V": {"on_each_member's_sign": {"agree": 2, "disagree": 0}, "on_each_pair's_order": {"agree": 0, "disagree": 0, "too_close_to_tell": 1}, "mean_difference": -3.0, "mean_absolute_difference_as_percent_of_the_mean_size": 1.8, "mean_absolute_difference_in_changes_between_members_as_percent_of_their_mean_size": null}, "r²SCAN-D4 against ωB97M-V": {"on_each_member's_sign": {"agree": 2, "disagree": 0}, "on_each_pair's_order": {"agree": 0, "disagree": 0, "too_close_to_tell": 1}, "mean_difference": 40.3, "mean_absolute_difference_as_percent_of_the_mean_size": 24.1, "mean_absolute_difference_in_changes_between_members_as_percent_of_their_mean_size": null}, "ωB97M(2) against ωB97M-V": {"on_each_member's_sign": {"agree": 2, "disagree": 0}, "on_each_pair's_order": {"agree": 0, "disagree": 0, "too_close_to_tell": 1}, "mean_difference": 203.0, "mean_absolute_difference_as_percent_of_the_mean_size": 121.1, "mean_absolute_difference_in_changes_between_members_as_percent_of_their_mean_size": null}, "CCSD(T) against ωB97M-V": {"on_each_member's_sign": {"agree": 2, "disagree": 0}, "on_each_pair's_order": {"agree": 0, "disagree": 0, "too_close_to_tell": 1}, "mean_difference": 77.1, "mean_absolute_difference_as_percent_of_the_mean_size": 46.0, "mean_absolute_difference_in_changes_between_members_as_percent_of_their_mean_size": null}}}, {"quantity": "the saddle point's enthalpy over the separate reactants at 298 K, in kJ/mol", "methods_and_checks": ["Single points, in Gaussian bases, on PBE0-D3(BJ) structures, with shared vibrational and spin–orbit terms. CCSD(T) is in a triple-zeta basis, with MP2's correction to quadruple zeta. A member may never have been made. The check that follows covers only the members that are marked as within it. A check on 9 measured activation energies (of β-hydride elimination from alkyls of B, Al and Ga, and of the decay of SiH4, Si2H6 and GeH4) missed its marks, as only 5 gave a saddle in PBE0. With ωB97M-V added for such saddles, 9 of the same cases give one, and ωB97M-V is off by a mean of 10 kJ/mol (6.3%), and most on Si2H6, whose saddle lies under its products. Its changes between like molecules are 83% off, and too few are clear for a verdict. Any complex of the two reactants isn't calculated here. Where a Lewis acid meets a base such as NH3 or H2O, the barrier from their complex can be higher by 100 kJ/mol or more."], "members": [{"member": "CoCp(chd) (X = Cp)", "note": "The saddle is a singlet, and leads to products of that spin or to their complex. Reaching the triplet product needs a change of spin, and a saddle in that spin may lie lower. ωB97M-V's reaction energy is 76 kJ/mol below CCSD(T)'s 250 (both electronic), so the main value is unsure. In ωB97M-V, the saddle is a mixture of spins (⟨S²⟩ is 0.43, against 0.00 for a pure singlet), and its energy isn't corrected for that. CCSD(T) is unsure for CoCp(chd), whose T1 diagnostic is 0.042. CCSD(T) is unsure for the saddle, whose T1 diagnostic is 0.047. Its own record has more doubts.", "ωB97M-V": 194.7, "PBE0-D3(BJ)": 178.6, "r²SCAN-D4": 176.1, "ωB97M(2)": 280.2, "CCSD(T)": 212.7}, {"member": "Co(MeCp)(chd) (X = MeCp, methylcyclopentadienyl)", "note": "The saddle is a singlet, and leads to products of that spin or to their complex. Reaching the triplet product needs a change of spin, and a saddle in that spin may lie lower. ωB97M-V's reaction energy is 78 kJ/mol below CCSD(T)'s 254 (both electronic), so the main value is unsure. In ωB97M-V, the saddle is a mixture of spins (⟨S²⟩ is 0.52, against 0.00 for a pure singlet), and its energy isn't corrected for that. CCSD(T) is unsure for Co(MeCp)(chd), whose T1 diagnostic is 0.041. CCSD(T) is unsure for the saddle, whose T1 diagnostic is 0.045. Its own record has more doubts.", "ωB97M-V": 190.3, "PBE0-D3(BJ)": 174.9, "r²SCAN-D4": 175.9, "ωB97M(2)": 289.6, "CCSD(T)": 215.8}], "agreement": {"margin": 4.0, "all methods": {"on_each_member's_sign": {"agree": 2, "disagree": 0}, "on_each_pair's_order": {"agree": 0, "disagree": 1}}, "PBE0-D3(BJ) against ωB97M-V": {"on_each_member's_sign": {"agree": 2, "disagree": 0}, "on_each_pair's_order": {"agree": 0, "disagree": 0, "too_close_to_tell": 1}, "mean_difference": -15.8, "mean_absolute_difference_as_percent_of_the_mean_size": 8.2, "mean_absolute_difference_in_changes_between_members_as_percent_of_their_mean_size": 15.9}, "r²SCAN-D4 against ωB97M-V": {"on_each_member's_sign": {"agree": 2, "disagree": 0}, "on_each_pair's_order": {"agree": 0, "disagree": 0, "too_close_to_tell": 1}, "mean_difference": -16.5, "mean_absolute_difference_as_percent_of_the_mean_size": 8.6, "mean_absolute_difference_in_changes_between_members_as_percent_of_their_mean_size": 95.5}, "ωB97M(2) against ωB97M-V": {"on_each_member's_sign": {"agree": 2, "disagree": 0}, "on_each_pair's_order": {"agree": 0, "disagree": 1}, "mean_difference": 92.4, "mean_absolute_difference_as_percent_of_the_mean_size": 48.0, "mean_absolute_difference_in_changes_between_members_as_percent_of_their_mean_size": 313.6}, "CCSD(T) against ωB97M-V": {"on_each_member's_sign": {"agree": 2, "disagree": 0}, "on_each_pair's_order": {"agree": 0, "disagree": 0, "too_close_to_tell": 1}, "mean_difference": 21.8, "mean_absolute_difference_as_percent_of_the_mean_size": 11.3, "mean_absolute_difference_in_changes_between_members_as_percent_of_their_mean_size": 170.5}}}]}